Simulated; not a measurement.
{"formula": "FeB", "space_group": "Pnma", "property": "relaxed structure and ground state", "method": {"name": "RPBE", "program": "dft", "in_general": "The crystal is relaxed with density functional theory in a plane-wave PAW code, using RPBE, a GGA functional, with spin. DFT starts from a learned potential's guess (PET-MAD or PET-OMat) where that lies near the starting structure, and from the starting structure too where the guess goes far. A few collinear magnetic orders are tried wherever a moment survives, and the relaxation keeps the starting symmetry unless such an order lowers it. All this is at 0 K, for perfectly ordered crystals, without zero-point energy, spin–orbit coupling, a Hubbard U or long-range dispersion forces."}, "caution": "Some of these results are doubtful; see the notes after them.", "structure": {"cell": {"a": 5.461, "b": 2.958, "c": 4.019}, "sites": [["Fe", "4c", 0.1779, 0.25, 0.1202], ["B", "4c", 0.0346, 0.25, 0.6187]], "relaxed_in": "RPBE", "starting_structure": "a measured one from the Crystallography Open Database", "before_relaxation": {"space_group": "Pnma", "cell": {"a": 5.502, "b": 2.948, "c": 4.06}, "sites": [["Fe", "4c", 0.1771, 0.25, 0.1199], ["B", "4c", 0.0363, 0.25, 0.6141]]}}, "values": {"volume_Å3_per_atom": 8.12, "density_g_per_cm3": 6.82, "formation_energy_eV_per_atom": -0.338, "band_gap_eV": 0.0, "magnetic_order": "ferromagnetic", "net_spin_moment_μB_per_formula_unit": 1.22, "largest_atomic_spin_moment_μB": 1.26}, "measured": ["Measured at 300 K: a = 5.502 Å, b = 2.948 Å and c = 4.060 Å (Bocarsly et al., Chemistry of Materials, 2019; COD 4003012). The relaxed volume is 1.4% smaller. In the measured cell, the relaxed fractional coordinates put every atom within 0.03 Å of its measured place."], "notes_on_the_results": {"notes": ["Relaxed FeB: space group Pnma, 8 atoms in the primitive cell, 8.12 Å³ per atom, 6.82 g/cm³", "Neighbours: Fe has 7 B (3 at 2.15, 3 at 2.16 and 1 at 2.17 Å) and 10 Fe at 2.62 to 2.96 Å. B has 2 B at 1.80 Å (111° apart) and 7 Fe (3 at 2.15, 3 at 2.16 and 1 at 2.17 Å).", "Formation energy: −0.338 eV per atom, from ferromagnetic bcc Fe (space group Im-3m) and α-rhombohedral B (space group R-3m).", "Magnetism: undecided, since the lowest states are too close to rank with confidence. One has opposed spins and no net moment, and the results here are for another, which is ferromagnetic, with a net moment of 1.22 μB per formula unit (μ₀M = 0.876 T). The moments within atomic spheres, whose radii are about 0.4 of each atom's shortest bond and so grow with it, are Fe 1.26, B −0.05 μB.", "This is the lowest state found from 21 collinear starts. On the structure relaxed from parallel spins, rougher runs with fewer k-points give the states these energies in meV per Fe, by the share of Fe–Fe pairs that are opposed: parallel, 0; 1/3 at 2.62 Å, half at 2.92 Å and none at 3.91 Å, +8.8; 1/3 at 2.62 Å, half at 2.92 Å and all at 3.91 Å, +26; half at 2.62 Å, none at 2.92 Å and half at 3.91 Å, +35; all at 2.62 Å, none at 2.92 Å and all at 3.91 Å, +59. With each relaxed and with the full k-points, the best other state lies 2.0 meV per Fe higher. The list leaves out further states, from +39 up.", "Band gap (RPBE): none, so it is a metal. The density of states at the Fermi level, averaged over about 0.1 eV, is 0.84 per eV per atom. Its spin polarisation is 68%, in favour of the minority spin."]}, "run_times": {"this_calculation": ["RPBE single point, 21 runs: from 2 s (8 atoms, 490 k-points, light settings) to 37 s (16 atoms, 252 k-points, spin-polarised, light settings) on 4 vCPUs, summing to 4.4 min.", "RPBE single point, 11 runs (spin-polarised): from 4 s (16 atoms, 288 k-points, light settings) to 19 s (16 atoms, 648 k-points) on 16 vCPUs, summing to 1.9 min.", "RPBE relaxation, 5 runs (spin-polarised): from 34 s (8 atoms, 630 k-points, 7 steps) to 5.5 min (16 atoms, 280 k-points, 17 steps) on 16 vCPUs, summing to 14 min.", "RPBE relaxation (8 atoms, 560 k-points, 12 steps): 59 s on 4 vCPUs (Intel Xeon).", "RPBE single point with band energies (8 atoms, 1,296 k-points, bands at 507 k-points, spin-polarised): 15 s on 16 vCPUs (AMD EPYC).", "Together these used 4.7 vCPU-hours."]}}